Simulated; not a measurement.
{"formula": "TlInTiF6", "space_group": "Cm", "property": "electric field gradients and quadrupole couplings", "method": {"name": "r²SCAN+U (U = 1.4 eV on Ti)", "program": "dft", "known_error": "In our tests on 74 crystals, none a known magnet or with a U, 83 quadrupole couplings lay typically 10% from the measured ones, but small ones can be far off, and in four salts with nearly degenerate d orbitals Fe's Mössbauer splittings were mostly 1.6 to 3 times too large."}, "notes": ["The gradients are for atoms at rest. Vzz is the tensor's principal value of largest size. A coupling is the size of eQVzz/h, for the isotope's tabulated quadrupole moment Q (Stone, IAEA, INDC(NDS)-0833, 2021). A site's number counts its element's sites in the structure's order.", "Spin–orbit coupling is left out, which can move the gradients at and beside Tl and In. In our tests it moved some heavy elements' by next to nothing, and Bi's in Bi₂Se₃ by over half.", "We haven't compared a gradient at Tl with measurement, so the known error doesn't cover it.", "The remaining notes are on the crystal's structure and ground state.", "In our tests on five chlorides and bromides, the gap in r²SCAN with a U was up to 1.5 eV too narrow. We have tested no fluoride, whose gap may be several eV too narrow."], "values": {"sites": {"Tl": {"Vzz_1e21_V_per_m2": -3.1, "asymmetry": 0.15}, "In": {"Vzz_1e21_V_per_m2": -6.83, "asymmetry": 0.11, "Vzz_axis": "at 35° to its shortest bond (to F)", "isotope": "115In", "quadrupole_coupling_size_MHz": 127, "highest_NQR_line_MHz": 21.2}, "Ti": {"Vzz_1e21_V_per_m2": -0.86, "asymmetry": 0.64, "isotope": "49Ti", "quadrupole_coupling_size_MHz": 5.13, "highest_NQR_line_MHz": 1.05}, "F1": {"Vzz_1e21_V_per_m2": 6.52, "asymmetry": 0.39}, "F2": {"Vzz_1e21_V_per_m2": 5.13, "asymmetry": 0.35}, "F3": {"Vzz_1e21_V_per_m2": 4.21, "asymmetry": 0.79}, "F4": {"Vzz_1e21_V_per_m2": 4.27, "asymmetry": 0.44}}}, "structure": {"cell": {"a": 9.677, "b": 6.197, "c": 4.931, "beta": 92.29}, "sites": [["Tl", "2a", 0, 0, 0], ["In", "2a", 0.3325, 0, 0.6634], ["Ti", "2a", 0.6482, 0, 0.3335], ["F", "2a", 0.5183, 0, 0.0336], ["F", "2a", 0.7715, 0, 0.6291], ["F", "4b", 0.033, 0.2899, 0.4965], ["F", "4b", 0.247, 0.2801, 0.1737]], "relaxed_in": "r²SCAN+U (U = 1.4 eV on Ti)", "starting_structure": "a calculated one from the Alexandria database"}, "ground_state": {"method": "r²SCAN+U", "program": "dft", "energy_above_hull_meV_per_atom": 18, "magnetic_order": "none"}, "notes_on_the_results": {"notes": ["By Löwdin's projections, In's p orbital along the axis of Vzz holds 0.27 electrons, and the two across it 0.18 each on average. These counts move charge from anions to cations, so they compare only between sites with like neighbours, and to about 0.03 electron. In our tests an imbalance of under 0.2 electron followed the gradient poorly."]}, "run_times": {"this_property": ["r²SCAN+U single point with electric field gradients (9 atoms, 256 k-points): 39 s on 4 vCPUs (Intel Xeon).", "r²SCAN+U single point (9 atoms, 256 k-points): 44 s on 4 vCPUs (Intel Xeon).", "Together these used 5.5 vCPU-minutes."]}}